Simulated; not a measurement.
{"title": "On β-ZrF₄(100) with one added ZrF₄ unit, one Zr atom takes 3 I in exchange for the surface's halide", "sort": "ligand exchange", "process": "A model of a step in thermal atomic layer etching. Materials and reagents are varied systematically, so this pair needn't be a known or workable etch.", "surface": "β-ZrF₄(100) with one added ZrF₄ unit. The reacting atom is the added Zr. As prepared it has 6 F as neighbours, of which 2 F are terminal. But the starting surface here is a rebuilt form that a search found, 0.06 eV below the prepared one in r²SCAN+rVV10, in which the Zr atom has 6 F as neighbours.", "notation": "Each energy is that of its equation's right side less the left, so it's negative where energy is released. What isn't in square brackets is a gas.", "series": [{"series": "On fluorides and fluorinated surfaces, a metal atom takes 3 I in exchange for the surface's halide", "what_changes": "the surface", "here": "β-ZrF₄(100) with one added ZrF₄ unit"}, {"series": "On surfaces of ZrF₄, a metal atom takes 3 I in exchange for the surface's halide", "what_changes": "the face or the site", "here": "β-ZrF₄(100) with one added ZrF₄ unit"}, {"series": "On β-ZrF₄(100) with one added ZrF₄ unit, one Zr atom takes 3 of an anionic ligand in exchange for the surface's halide", "what_changes": "the ligand", "here": "I"}, {"series": "On β-ZrF₄(100) with one added ZrF₄ unit, one Zr atom takes one I after another", "what_changes": "their number", "here": 3}], "method": {"slab": "The slab was cut from the crystal, at r²SCAN+rVV10's lattice, as a stoichiometric and nonpolar one whose ending the learned potential PET-MAD chose. Both its sides were relaxed in r²SCAN+rVV10 before its lowest atoms were held. One formula unit was then put on top, in the lowest place that the potential found, as a model of a rough surface. A search with that potential then led to a lower form of its top, which DFT confirmed and relaxed. For this record DFT relaxed all but the 54 held atoms of the slab's 165 (Zr₃₃F₁₃₂), in a periodic cell of 12.59 by 12.59 Å at 75° (1.54 nm²) that is 35 Å high.", "dft": "Plane-wave PAW DFT in our DFT code, with a cutoff of 570 eV (around which the plane waves fade out), the Γ point alone, Gaussian smearing of 0.02 eV and a dipole correction. Each gas is one molecule in a box, at the same cutoff. Structures were converged on r²SCAN+rVV10's own forces, to 0.03 eV/Å unless a doubt says otherwise, by our optimiser, in which a learned potential only chooses the next point. Each energy is then a single point with a search for lower electronic states, magnetic ones included. The values in HSE06-D3(BJ), rev-vdW-DF2, RPBE and ωB97M-V are such single points on r²SCAN+rVV10's structures, and not those methods' own minima or saddles. RPBE has no dispersion term, so can put a state that dispersion binds, as it does a large adsorbed molecule, far too high.", "search": "Each changed surface was searched with the potential PET-MAD-S 1.6, learned from r²SCAN without spin, with D3(BJ) added, in 432 to 480 relaxations from random starts, short hot dynamics, ligands placed anew and hops of anions. Only forms in which every ligand is whole and bonded to the reacting atom, and no other metal atom has moved by over 1.6 Å, were counted. Those counts include a deeper search, from new starts and with more moves of anions, for the surface with 2 I on its Zr atom and 2 F fewer, the surface with 3 I on its Zr atom and 3 F fewer and the surface without its Zr atom and 4 F. The vacancy was also searched without the limit on moves, which gained 0.1 eV at most. More starts were then made from these states' forms and their relatives' (with other ligands, or more or fewer, on this slab or a like one), and most were first relaxed and ranked with a second learned potential. Such a start led DFT to the given form of [the starting surface], [the surface with 2 I on its Zr atom and 2 F fewer] and [the surface with 3 I on its Zr atom and 3 F fewer]. This record's counts and times leave out that ranking, and the starts that weren't kept. Molecules' shapes and spins were searched with the learned potential OrbMol-v2. DFT relaxed the lowest one or few of each, and its own lowest is given. A lower form may exist.", "crystal": "The bulk crystal is ZrF₄ in the space group C2/c, relaxed in r²SCAN+rVV10, with a 3×3×4 mesh of k-points."}, "known_errors": ["This sort missed our check against the temperatures at which chlorosilanes and TiCl₄ begin to etch fluoride powders, which tests only an order. Over 17 cases, the energy of an atom's whole removal from one flat face in r²SCAN+rVV10 put 28 of 38 like pairs (74%) in the measured order, where the mark was 75% and chance gives 50%. Those cases rest on seven slabs, and no other ligand or sort of surface was tested.", "A search with twice the effort and another seed led DFT to a form of one of the changed surfaces over 0.1 eV lower in 11 of 46 repeated cases (by up to 1.33 eV). Those repeats were made without any deeper search. On halides, slabs with 1.5 to 2.1 times the atoms changed 12 cases' energies by 0.076 eV on average (2.1% of their mean size), and by at most 0.22. VASP, on the same structures and where it found the same total moments, changed 26 cases' energies by 0.035 eV on average (1.3% of their mean size), and by at most 0.18. A finer k-mesh changed 24 cases' energies by 0.007 eV on average (0.2% of their mean size), and by at most 0.08.", "With two or more ligands on the atom, one search alone can miss a far lower form. ", "Molecules and crystals passed our check of the changes between like cases, against measured or tabulated enthalpies, which include the vibrations that these energies lack. r²SCAN+rVV10's mean errors, with their shares of the enthalpies' mean size, were 0.17 eV (5%) for 19 sublimations of halides, 0.10 eV (9%) for 13 gaseous dimers and adducts, 0.31 eV (33%) for 9 gas reactions that each exchange two to four F for Cl (half of it from InF₃ alone) and 0.33 eV (35%) for 4 reactions that form gaseous acetylacetonates. In the first two groups its values mostly lie above the enthalpies. On r²SCAN+rVV10's structures the four shares were 4, 8, 50 and 52% in HSE06-D3(BJ); 11, 10, 39 and 46% in rev-vdW-DF2; 43, 42, 41 and 53% in RPBE; 4, 5, 35 and 24% in ωB97M-V.", "Energies are electronic ones, extrapolated to no smearing, with no zero-point, thermal or entropy terms and no spin–orbit coupling. They hold for this slab and coverage, and the slab's size wasn't varied for this case.", "These are differences between minima. No barrier was calculated, nor any decomposition of the ligands, and each gas is the one written molecule, though some would condense or form larger ones."], "values": [{"quantity": "energy to take up the last ligand from its acid", "definition": "[the surface with 2 I on its Zr atom and 2 F fewer] + HI → [the surface with 3 I on its Zr atom and 3 F fewer] + HF", "eV": {"r²SCAN+rVV10": 0.52, "HSE06-D3(BJ)": 0.19, "rev-vdW-DF2": 0.39, "RPBE": 0.17, "ωB97M-V": 0.53}, "agreement": "The 4 methods with dispersion agree on the sign, and span 0.34 eV, or 65% of r²SCAN+rVV10's value. RPBE, without dispersion, has the same sign as r²SCAN+rVV10."}, {"quantity": "energy for the atom to leave with its ligands", "definition": "[the surface with 3 I on its Zr atom and 3 F fewer] → [the surface without its Zr atom and 4 F] + ZrFI₃", "eV": {"r²SCAN+rVV10": 1.82, "HSE06-D3(BJ)": 1.72, "rev-vdW-DF2": 1.23, "RPBE": -0.68, "ωB97M-V": 1.91}, "agreement": "The 4 methods with dispersion agree on the sign, and span 0.68 eV, or 37% of r²SCAN+rVV10's value. RPBE, without dispersion, has the opposite sign to r²SCAN+rVV10."}, {"quantity": "energy for the atom to leave as its plain halide", "definition": "[the starting surface] → [the surface without its Zr atom and 4 F] + ZrF₄", "eV": {"r²SCAN+rVV10": 2.1, "HSE06-D3(BJ)": 1.54, "rev-vdW-DF2": 1.21, "RPBE": -0.87, "ωB97M-V": 2.12}, "agreement": "The 4 methods with dispersion agree on the sign, and span 0.91 eV, or 43% of r²SCAN+rVV10's value. RPBE, without dispersion, has the opposite sign to r²SCAN+rVV10."}, {"quantity": "energy of the whole removal from this site", "definition": "[the starting surface] + 3 HI → [the surface without its Zr atom and 4 F] + ZrFI₃ + 3 HF", "eV": {"r²SCAN+rVV10": 2.98, "HSE06-D3(BJ)": 2.15, "rev-vdW-DF2": 2.25, "RPBE": 0.2, "ωB97M-V": 3.18}, "agreement": "The 4 methods with dispersion agree on the sign, and span 1.03 eV, or 35% of r²SCAN+rVV10's value. RPBE, without dispersion, has the same sign as r²SCAN+rVV10."}, {"quantity": "energy of the whole removal from the bulk crystal", "definition": "[one Zr atom's share of the bulk crystal] + 3 HI → ZrFI₃ + 3 HF", "eV": {"r²SCAN+rVV10": 3.48, "HSE06-D3(BJ)": 2.9, "rev-vdW-DF2": 2.93, "RPBE": 1.44, "ωB97M-V": 3.68}, "agreement": "The 4 methods with dispersion agree on the sign, and span 0.78 eV, or 22% of r²SCAN+rVV10's value. RPBE, without dispersion, has the same sign as r²SCAN+rVV10."}, {"quantity": "energy to take up the last ligand from another reagent", "definition": "[the surface with 2 I on its Zr atom and 2 F fewer] + SiI₄ → [the surface with 3 I on its Zr atom and 3 F fewer] + SiFI₃", "eV": {"r²SCAN+rVV10": -0.05, "HSE06-D3(BJ)": -0.19, "rev-vdW-DF2": -0.11, "RPBE": -0.31, "ωB97M-V": -0.04}, "agreement": "The 4 methods with dispersion agree on the sign, and span 0.15 eV. RPBE, without dispersion, has the same sign as r²SCAN+rVV10."}, {"quantity": "energy of the whole removal from this site by that reagent", "definition": "[the starting surface] + 3 SiI₄ → [the surface without its Zr atom and 4 F] + ZrFI₃ + 3 SiFI₃", "eV": {"r²SCAN+rVV10": 1.27, "HSE06-D3(BJ)": 1.03, "rev-vdW-DF2": 0.75, "RPBE": -1.25, "ωB97M-V": 1.45}, "agreement": "The 4 methods with dispersion agree on the sign, and span 0.70 eV, or 55% of r²SCAN+rVV10's value. RPBE, without dispersion, has the opposite sign to r²SCAN+rVV10."}], "notes": ["HSE06-D3(BJ), rev-vdW-DF2 and above all RPBE put the prepared surface below the rebuilt one, which shifts their values wherever only one side is rebuilt.", "In the search for the surface with 2 I on its Zr atom and 2 F fewer, the learned potential met a form 0.37 eV below the given one, in which a ligand broke up or bonded to another atom than a metal's, and which DFT didn't calculate. That potential is unreliable where electrons pass to such a metal: it put a hydride on ZrF₄ 2.2 eV lower with its H moved to an F, which in r²SCAN+rVV10 is 2.7 eV higher.", "With 2 I, a form with a ligand on a neighbouring atom may lie lower.", "With 2 I, 1 of the surface's own F has gone to a new site, and that state's energy includes this, on which the methods can differ much.", "In the search for the surface with 3 I on its Zr atom and 3 F fewer, the learned potential met a form 0.73 eV below the given one, in which a ligand broke up or bonded to another atom than a metal's, and which DFT didn't calculate. That potential is unreliable where electrons pass to such a metal: it put a hydride on ZrF₄ 2.2 eV lower with its H moved to an F, which in r²SCAN+rVV10 is 2.7 eV higher.", "With 3 I, a form with a ligand on a neighbouring atom may lie lower.", "With 3 I, 1 of the surface's own F has gone to a new site, and that state's energy includes this, on which the methods can differ much."], "states": {"about": "All of these are r²SCAN+rVV10's, unless a key names another method. An atom's number is its place in the cell, and a bonded neighbour is any atom within about 1.3 times the sum of the covalent radii. A slab's gap and edges are those of the whole thin slab at its k-points, surface states and underside included, so they aren't the material's own. Where a molecule has no bound empty level, its LUMO is a state of its box. The dipole is the whole cell's, and is positive where its positive end is on top. Numbers differ from state to state. Positions are those of the reacting atom, its ligands and their bonded neighbours, or of the atoms around a vacancy, with the vacuum along +z.", "each": [{"state": "the starting surface", "formula": "Zr₃₃F₁₃₂", "other_starts_relaxed_by_dft_lie_higher_by_eV": [0.06], "bonded_neighbours_Å": {"Zr161": "F164 1.88, F146 2.00, F165 2.04, F162 2.07, F141 2.07, F163 2.08"}, "bonds_that_tie_it_to_the_surface_Å": {"Zr161": [2.0, 2.04, 2.07, 2.07, 2.08]}, "bader_charges_e": {"Zr161": 2.88}, "gap_eV": {"r²SCAN+rVV10": 5.35, "HSE06-D3(BJ)": 6.89}, "band_edges_from_the_vacuum_eV": {"r²SCAN+rVV10": {"highest_filled": -10.2, "lowest_empty": -4.84}, "HSE06-D3(BJ)": {"highest_filled": -11.37, "lowest_empty": -4.48}}, "dipole_e_Å": 0.36, "positions_Å": "F141 9.02 8.54 17.37; F146 10.94 7.50 18.76; Zr161 9.47 8.69 19.39; F162 7.69 9.72 19.18; F163 10.50 10.39 18.79; F164 9.75 8.88 21.24; F165 8.31 7.00 19.41"}, {"state": "the surface with 2 I on its Zr atom and 2 F fewer", "formula": "Zr₃₃I₂F₁₃₀", "other_starts_relaxed_by_dft_lie_higher_by_eV": [0.17, 0.23], "bonded_neighbours_Å": {"Zr160": "F162 1.98, F163 2.04, F146 2.05, F141 2.10, I164 2.70, I165 2.97"}, "bonds_that_tie_it_to_the_surface_Å": {"Zr160": [1.98, 2.04, 2.05, 2.1]}, "ligands'_bonds_to_metal_atoms_Å": ["I: I164–Zr160 2.70", "I: I165–Zr26 3.05, I165–Zr160 2.97"], "rise_from_its_starting_place_Å": 0.23, "bader_charges_e": {"Zr160": 2.59, "I164": -0.48, "I165": -0.49, "sum over the ligands": -0.97}, "gap_eV": {"r²SCAN+rVV10": 2.87, "HSE06-D3(BJ)": 3.67}, "dipole_e_Å": 0.42}, {"state": "the surface with 3 I on its Zr atom and 3 F fewer", "formula": "Zr₃₃I₃F₁₂₉", "other_starts_relaxed_by_dft_lie_higher_by_eV": [0.05, 0.24], "bonded_neighbours_Å": {"Zr160": "F146 2.05, F141 2.11, F162 2.16, I165 2.70, I163 2.73, I164 2.98"}, "bonds_that_tie_it_to_the_surface_Å": {"Zr160": [2.05, 2.11, 2.16]}, "ligands'_bonds_to_metal_atoms_Å": ["I: I163–Zr160 2.73", "I: I164–Zr26 2.96, I164–Zr160 2.98", "I: I165–Zr160 2.70"], "rise_from_its_starting_place_Å": 0.67, "bader_charges_e": {"Zr160": 2.4, "I163": -0.49, "I164": -0.5, "I165": -0.45, "sum over the ligands": -1.44}, "gap_eV": {"r²SCAN+rVV10": 1.93, "HSE06-D3(BJ)": 2.69}, "band_edges_from_the_vacuum_eV": {"r²SCAN+rVV10": {"highest_filled": -6.98, "lowest_empty": -5.06}, "HSE06-D3(BJ)": {"highest_filled": -7.39, "lowest_empty": -4.7}}, "dipole_e_Å": 0.2, "positions_Å": "Zr26 12.37 7.22 16.99; F141 7.47 9.68 19.33; F146 9.96 9.81 18.38; Zr160 9.27 8.85 20.06; F162 8.64 7.35 18.63; I163 8.24 7.18 21.95; I164 11.87 7.40 19.90; I165 9.94 10.88 21.69"}, {"state": "HI", "formula": "HI", "bonded_neighbours_Å": {"H1": "I2 1.61"}, "bader_charges_e": {"H1": -0.06, "I2": 0.06}}, {"state": "HF", "formula": "HF", "bonded_neighbours_Å": {"H1": "F2 0.92"}, "bader_charges_e": {"H1": 0.72, "F2": -0.72}}, {"state": "the surface without its Zr atom and 4 F", "formula": "Zr₃₂F₁₂₈", "other_starts_relaxed_by_dft_lie_higher_by_eV": [0.28], "bonded_neighbours_Å": {"F141": "Zr21 1.88", "F160": "Zr23 1.87", "Zr21": "F141 1.88, F142 1.91, F114 2.12, F111 2.14, F127 2.17, F110 2.21, F128 2.25", "Zr30": "F147 1.87, F128 2.02, F117 2.04, F134 2.04, F139 2.05, F109 2.12", "Zr26": "F148 1.87, F118 2.07, F122 2.08, F120 2.08, F125 2.10, F126 2.15, F121 2.20", "Zr22": "8 F at 2.07 to 2.14"}, "gap_eV": {"r²SCAN+rVV10": 5.56, "HSE06-D3(BJ)": 7.06}, "dipole_e_Å": 0.02, "positions_Å": "Zr21 5.99 9.62 17.95; Zr22 8.85 8.41 15.14; Zr26 12.36 7.21 17.04; Zr30 7.30 5.73 17.91; F141 6.92 10.15 19.50; F160 11.33 11.30 18.92"}, {"state": "ZrFI₃", "formula": "ZrI₃F", "bonded_neighbours_Å": {"Zr1": "F2 1.87, I3 2.70, I5 2.70, I4 2.70"}, "bader_charges_e": {"Zr1": 2.18, "F2": -0.66, "I3": -0.51, "I4": -0.51, "I5": -0.51}, "homo_lumo_gap_eV": {"r²SCAN+rVV10": 3.68, "HSE06-D3(BJ)": 4.3}, "positions_Å": "Zr1 8.28 7.87 7.95; F2 8.00 6.22 8.78; I3 8.28 9.80 9.84; I4 6.31 8.31 6.17; I5 10.67 7.82 6.69"}, {"state": "ZrF₄", "formula": "ZrF₄", "bonded_neighbours_Å": {"Zr1": "F5 1.90, F3 1.90, F2 1.90, F4 1.90"}, "bader_charges_e": {"Zr1": 2.75, "F5": -0.69}}, {"state": "SiI₄", "formula": "SiI₄", "bonded_neighbours_Å": {"Si1": "I5 2.44, I3 2.44, I2 2.44, I4 2.44"}, "bader_charges_e": {"Si1": 2.04, "I5": -0.51}}, {"state": "SiFI₃", "formula": "SiI₃F", "bonded_neighbours_Å": {"Si1": "F2 1.58, I5 2.42, I3 2.42, I4 2.42"}, "bader_charges_e": {"Si1": 2.5, "F2": -0.87, "I5": -0.54}}]}, "run_times": ["r²SCAN+rVV10 relaxation in our DFT code, with the learned potential PET-MAD choosing the steps, 13 runs (160 to 165 atoms): 61 to 442 s each on 16 vCPUs (AMD EPYC, AMD EPYC 9755, Intel Xeon, Intel Xeon 6975P-C).", "r²SCAN+rVV10 single point in our DFT code, with a search for lower electronic states, 13 runs (160 to 165 atoms): 142 to 715 s each on 16 vCPUs (AMD EPYC, AMD EPYC 9755, Intel Xeon).", "search for low forms with the learned potential PET-MAD and D3(BJ), 9 runs (160 to 165 atoms): 2,385 to 5,808 s each on 16 vCPUs (AMD EPYC, Intel Xeon).", "search for low forms with the learned potential PET-MAD and D3(BJ) (165 atoms): 3,458 s on 32 vCPUs (AMD EPYC).", "rev-vdW-DF2 single point in our DFT code, with a search for lower electronic states, 5 runs (160 to 165 atoms): 96 to 229 s each on 16 vCPUs (AMD EPYC, AMD EPYC 9755).", "RPBE single point in our DFT code, with a search for lower electronic states, 5 runs (160 to 165 atoms): 77 to 157 s each on 16 vCPUs (AMD EPYC, AMD EPYC 9755).", "HSE06-D3(BJ) single point in our DFT code, with a search for lower electronic states, 3 runs (165 atoms): 23 to 24 s each on one H100.", "ωB97M-V single point in our DFT code, with a search for lower electronic states, 3 runs (165 atoms): 72 to 79 s each on one H100.", "search for a molecule's low forms with the learned potential OrbMol-v2, 6 runs (2 to 5 atoms): 9 to 16 s each on 8 vCPUs (AMD EPYC, Intel Xeon).", "r²SCAN+rVV10 relaxation of a molecule in our DFT code, with the learned potential OrbMol-v2 choosing the steps, 6 runs (2 to 5 atoms): 12 to 30 s each on 16 vCPUs (AMD EPYC, Intel Xeon).", "r²SCAN+rVV10 single point of a molecule in our DFT code, with a search for lower electronic states, 6 runs (2 to 5 atoms): 32 to 110 s each on 8 vCPUs (AMD EPYC, AMD EPYC 9755).", "rev-vdW-DF2 single point of a molecule in our DFT code, with a search for lower electronic states, 6 runs (2 to 5 atoms): 18 to 56 s each on 8 vCPUs (AMD EPYC, AMD EPYC 9755).", "RPBE single point of a molecule in our DFT code, with a search for lower electronic states, 6 runs (2 to 5 atoms): 9 to 17 s each on 8 vCPUs (AMD EPYC, AMD EPYC 9755).", "HSE06-D3(BJ) single point of a molecule in our DFT code, with a search for lower electronic states, 2 runs (2 atoms): 19 to 23 s each on 8 vCPUs (AMD EPYC).", "ωB97M-V single point of a molecule in our DFT code, with a search for lower electronic states, 2 runs (2 atoms): 66 to 90 s each on 8 vCPUs (AMD EPYC).", "HSE06-D3(BJ) single point in our DFT code, with a search for lower electronic states, 2 runs (160 atoms): 21 to 22 s each on one H200.", "ωB97M-V single point in our DFT code, with a search for lower electronic states, 2 runs (160 atoms): 59 to 61 s each on one H200.", "HSE06-D3(BJ) single point of a molecule in our DFT code, with a search for lower electronic states (5 atoms): 64 s on 16 vCPUs (AMD EPYC 9755).", "ωB97M-V single point of a molecule in our DFT code, with a search for lower electronic states (5 atoms): 149 s on 16 vCPUs (AMD EPYC 9755).", "HSE06-D3(BJ) single point of a molecule in our DFT code, with a search for lower electronic states, 3 runs (5 atoms): 11 to 17 s each on one H200.", "ωB97M-V single point of a molecule in our DFT code, with a search for lower electronic states, 3 runs (5 atoms): 14 to 20 s each on one H200.", "r²SCAN+rVV10 single point of the bulk crystal in our DFT code, with a search for lower electronic states (30 atoms): 18 s on 16 vCPUs (AMD EPYC).", "rev-vdW-DF2 single point of the bulk crystal in our DFT code, with a search for lower electronic states (30 atoms): 11 s on 16 vCPUs (AMD EPYC).", "RPBE single point of the bulk crystal in our DFT code, with a search for lower electronic states (30 atoms): 10 s on 16 vCPUs (AMD EPYC).", "HSE06-D3(BJ) single point of the bulk crystal in our DFT code, with a search for lower electronic states (30 atoms): 23 s on one H200.", "ωB97M-V single point of the bulk crystal in our DFT code, with a search for lower electronic states (30 atoms): 36 s on one H200."]}